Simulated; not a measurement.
{"formula": "LiTlCdSe3", "space_group": "Cm", "property": "band gap", "method": {"name": "HSE06, without phonons or spin–orbit coupling, but for the values that name the coupling", "program": "dft", "known_error": "In our tests on 150 semiconductors to which it gave 1 to 4 eV, HSE06 missed the measured gap by 0.3 eV on average, and was up to about 1 eV too narrow in ionic ones."}, "notes": ["The change that spin–orbit coupling makes to the gap is from HSE06 made self-consistent with it.", "In our tests on 16 gaps under 4 eV, HSE06 with the coupling was 0.2 eV narrower than measured on average, and it can be 1 eV narrower in an ionic crystal."], "structure": {"cell": {"a": 14.129, "b": 4.281, "c": 5.962, "beta": 114.91}, "sites": [["Li", "2a", 0, 0, 0], ["Tl", "2a", 0.3367, 0, 0.3673], ["Cd", "2a", 0.6609, 0, 0.6781], ["Se", "2a", 0.1579, 0, 0.4131], ["Se", "2a", 0.5009, 0, 0.79], ["Se", "2a", 0.8383, 0, 0.0902]], "relaxed_in": "r²SCAN+rVV10", "starting_structure": "a calculated one, made by putting other elements into a structure from the Materials Project or the Crystallography Open Database and relaxing it with the learned potential PET-OMat"}, "values": {"band_gap_eV": 1.43, "gap_type": "direct", "valence_top_at": "Γ", "conduction_bottom_at": "Γ", "least_direct_gap_eV": 1.43, "band_gap_with_spin_orbit_eV": 1.3, "least_direct_gap_with_spin_orbit_eV": 1.3}, "ground_state": {"method": "r²SCAN+rVV10", "program": "dft", "energy_above_hull_meV_per_atom": 5, "band_gap_eV": 0.94, "band_gap_with_spin_orbit_eV": 0.84, "magnetic_order": "none"}, "run_times": {"this_property": ["HSE06 single point with band energies (6 atoms, 135 k-points, bands at 4 k-points): 35 s on 16 vCPUs (AMD EPYC).", "HSE06 single point (6 atoms, 36 k-points): 10 s on 16 vCPUs (Intel Xeon).", "HSE06+SOC single point (6 atoms, 36 k-points): 1.8 min on 16 vCPUs (Intel Xeon).", "Together these used 41 vCPU-minutes."]}}